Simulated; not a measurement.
{"fragment": "CH3CHI", "formula": "C2H4I", "covered_by": "Me-amd*, 4 in the cell, or 2.5 a nm²", "abbreviations": {"Me-amd": "N,N'-dimethylacetamidinate, C4H9N2"}, "face": "Rh(111)", "about": "Part of a network of reactions for the thermal atomic layer deposition of Rh on itself. The slab was cut from the crystal at rev-vdW-DF2's lattice (a = 3.811 Å), and is 6.6 Å thick, with its lowest 50% of atoms held. In rev-vdW-DF2's tests of this slab with Cl, CO and an adatom, a finer k-mesh than the energies' moved an energy of adsorption by up to 0.01 eV (0.6%), a wider cell (where the site was the same) by 0.04 eV (2.1%), and more held layers by 0.06 eV (3.0%), where the percentages are of those energies' mean size. The clean slab has no moment in rev-vdW-DF2, but r²SCAN+rVV10 has a magnetic state that is 3 meV an atom lower, which isn't used.", "method": "Plane-wave PAW DFT in our DFT code. rev-vdW-DF2 made the structures and vibrations, from starts that learned potentials proposed, and r²SCAN+rVV10, optB88-vdW and RPBE are single points on those structures. optB88-vdW is close kin to rev-vdW-DF2, so their agreement shows little. RPBE has no dispersion, so it binds large fragments too weakly, to the slab and to each other. A star marks what is adsorbed. Energies are electronic, with no zero-point energy unless they say so. PET-MAD ran with D3 dispersion. The slab is Rh100, with its lowest 50 atoms held, in a cell of 1.57 nm² by 25 Å, with a dipole correction. Its k-mesh is 2×2 shifted for structures and 3×3 for energies, which are extrapolated from a Gaussian smearing of 0.2 eV. Each energy had a search for lower electronic states. rev-vdW-DF2's also tested for a magnet, and the other methods have spin only where it found one. In a bond or a structure the slab's atoms are marked (s) and the layer's (l), and z is from the slab's highest atom under the layer alone. Atoms count as bonded within 1.22 times the sum of their covalent radii plus 0.1 Å, and hollows of different stacking aren't told apart. Wavenumbers are with the slab held still, so by the reduced mass the stretch of a bond to one of its atoms is too low, by up to about half where that atom is much the lighter. The layer is held still too, so the stretch of a heavy atom's bond to one of its light atoms can be several times too low. The layer's copies are spectators, and whatever the equation names is added to them. Every structure has that same count, which stay whole on the slab but are arranged anew, and its energy is taken against the layer alone, as its own search arranged it, which needn't be the lowest way. What is added can squeeze the spectators into the rest of a small cell, which can cost more than on a wide face at this coverage. Only a metal atom that is added, bare or in a complex, may bond to spectators, and not if one of its ligands is their like. Any other bond to one counts as another species, and so as another step. Whether such a layer would form, or last at a process's temperature, isn't tested here.", "the_layer_alone_in_rev-vdW-DF2": {"copies_by_their_bonds": {"N to 1 Rh (×2)": 4}}, "known_errors": ["Against 9 binding energies of H, O and small molecules on Ru, Rh and Ir, derived from measurements, the mean absolute error was 0.33 eV (29% of the mean size) in rev-vdW-DF2, 0.49 (43%) in r²SCAN+rVV10, 0.33 (29%) in optB88-vdW and 0.29 (25%) in RPBE. In rev-vdW-DF2, all of them were too strong. RPBE's error is mostly that of NH₃ and two alkanes, which it binds too weakly or not at all. In rev-vdW-DF2, 7 differences between them of over 0.2 eV (0.61 on average) were 25% off, and 100% had the right sign. So rev-vdW-DF2 missed our pass mark (0.2 eV and 25%, with differences under 50% off and 85% right in sign). Trends between faces are barely tested. No measured case had a halogen, a precursor or a large ligand, or was on Mo or a compound.", "That check is of clean faces. Among spectators only two values were checked, water's binding among O on Ru and CO's barrier to burning among O on Rh (with 0.44 of a layer, against the measured 0.5), and the mean absolute error was 0.18 eV (20% of the mean size) in rev-vdW-DF2, 0.33 (37%) in r²SCAN+rVV10, 0.18 (21%) in optB88-vdW and 0.27 (30%) in RPBE. These are too few for a pass.", "A lower arrangement may exist. A fragment that is no step's reactant has seldom had such a start.", "Of 161 random states and tops on covered faces, a search twice as long from another seed found one lower by over 0.1 eV for 29 (18%), by 1.12 eV at most, and only a higher one for 25. It found one for 1 of the 2 that had none.", "In 14 random cases with no spin in the narrower cells, VASP's r²SCAN+rVV10 gave the saddles' heights over their two ends within 0.008 eV of this program's on average (1.0% of their mean size), and 0.04 eV at worst."], "search": "The learned potential PET-MAD relaxed 56 starts, and then 32 changes to the lowest. Some were set aside, as it broke up (44 starts). Another learned potential relaxed the lowest again. DFT relaxed 3 of the proposed structures.", "reaction": "2 CH4(g) + HI(g) → CH3CHI* + 2.5 H2(g)", "its_energy_eV": {"covered": {"rev-vdW-DF2": 1.27, "r²SCAN+rVV10": 1.08, "optB88-vdW": 1.22, "RPBE": 3.78, "range": "2.70 eV, 147% of their mean size (0.19 eV without RPBE)", "signs": "agree"}}, "in_rev-vdW-DF2": {"bonded": "C to 1 Rh; I to 1 Rh", "bonds_to_the_slab_Å": {"C5–Rh(s)": [2.02], "I7–Rh(s)": [2.65]}, "own_bonds_Å": {"C1–H2": 1.1, "C1–H3": 1.11, "C1–H4": 1.1, "C1–C5": 1.51, "C5–H6": 1.1, "C5–I7": 2.25}, "bader_charge_e": -0.12, "bader_charges_e": {"C1": 0.01, "H2": 0.03, "H3": -0.03, "H4": 0.01, "C5": -0.21, "H6": 0.02, "I7": 0.05}, "work_function_eV": {"the_layer_alone": 3.09, "with_it": 3.05}, "wavenumbers_cm-1": "43 91 103 117 212 251 292 358 461 908 926 1002 1046 1203 1333 1402 1410 2871 2932 3008 3015", "to_the_nearest_spectators_Å": ["H6–H(l) 2.14", "H2–C(l) 2.36", "I7–C(l) 3.16"], "structure_Å": "C1 0.00 0.00 2.76; H2 1.07 0.10 2.53; H3 -0.12 -0.09 3.86; H4 -0.50 0.92 2.42; C5 -0.51 -1.22 2.03; H6 -0.13 -2.14 2.49; I7 -2.70 -1.38 2.55; Rh(s) -0.58 -1.34 0.02; Rh(s) -3.28 -1.36 -0.04; H(l) 0.55 -4.13 2.06; C(l) 2.51 1.96 2.69; C(l) -5.46 -2.91 2.69"}, "notes": ["So that value says nothing of the layer's effect, and isn't given."], "run_times": ["a search for a fragment's layers with the learned potential PET-MAD (220 atoms): 6,507 s on 16 vCPUs (AMD EPYC).", "anneals by molecular dynamics, and relaxations with a learned potential, and not DFT (160 atoms): 91 s on one shared H100.", "relaxations with a learned potential, and not DFT, 2 runs (160 to 167 atoms): 1 to 2 s each on one shared H100.", "rev-vdW-DF2 relaxation of a slab in our DFT code, 7 runs (160 to 167 atoms): 304 to 665 s each on 16 vCPUs (AMD EPYC, Intel Xeon).", "rev-vdW-DF2 single point on a slab in our DFT code, with a search for lower electronic states, 3 runs (160 to 167 atoms): 145 to 1,406 s each on 16 vCPUs (AMD EPYC, Intel Xeon).", "a search for a fragment's poses with the learned potential PET-MAD (107 atoms): 432 s on 16 vCPUs (AMD EPYC).", "a search for a fragment's poses among spectators with the learned potential PET-MAD (167 atoms): 1,210 s on 16 vCPUs (Intel Xeon).", "r²SCAN+rVV10 single point on a slab in our DFT code, with a search for lower electronic states, 2 runs (160 to 167 atoms): 426 to 858 s each on 16 vCPUs (AMD EPYC, Intel Xeon).", "optB88-vdW single point on a slab in our DFT code, with a search for lower electronic states, 2 runs (160 to 167 atoms): 123 to 526 s each on 16 vCPUs (AMD EPYC, Intel Xeon).", "RPBE single point on a slab in our DFT code, with a search for lower electronic states, 2 runs (160 to 167 atoms): 138 to 175 s each on 16 vCPUs (AMD EPYC).", "rev-vdW-DF2 force constants of an adsorbate by finite differences in our DFT code, 2 runs (167 atoms): 723 to 2,821 s each on 16 vCPUs (AMD EPYC, Intel Xeon)."]}